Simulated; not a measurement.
{"formula": "Y6C2NS3", "space_group": "C2/m", "property": "electric field gradients and quadrupole couplings", "method": {"name": "r²SCAN", "program": "dft", "known_error": "In our tests on 74 crystals, 83 quadrupole couplings of various elements lay typically 10% from the measured ones, and within 25% four times in five, though small ones can be far off."}, "notes": ["The gradients are for atoms at rest. Vzz is the tensor's principal value of largest size. A coupling is the size of eQVzz/h, for the isotope's tabulated quadrupole moment Q (Stone, IAEA, INDC(NDS)-0833, 2021). A site's number counts its element's sites in the structure's order."], "structure": {"cell": {"a": 16.493, "b": 3.69, "c": 7.602, "beta": 105.81}, "sites": [["Y", "4i", 0.1583, 0, 0.1044], ["Y", "4i", 0.1746, 0, 0.5623], ["Y", "4i", 0.4906, 0, 0.7711], ["C", "4i", 0.3359, 0, 0.6712], ["N", "2a", 0, 0, 0], ["S", "2c", 0, 0, 0.5], ["S", "4i", 0.3341, 0, 0.1663]], "relaxed_in": "r²SCAN", "starting_structure": "a calculated one from the Alexandria database"}, "values": {"sites": {"Y1": {"Vzz_1e21_V_per_m2": 4.28, "asymmetry": 0.36}, "Y2": {"Vzz_1e21_V_per_m2": 1.25, "asymmetry": 0.28}, "Y3": {"Vzz_1e21_V_per_m2": -4.88, "asymmetry": 0.12}, "C": {"Vzz_1e21_V_per_m2": 0.29, "asymmetry": 0.46}, "N": {"Vzz_1e21_V_per_m2": -0.51, "asymmetry": 0.23, "Vzz_axis": "at 22° to its shortest bond (to Y)", "isotope": "14N", "quadrupole_coupling_size_MHz": 0.251, "highest_NQR_line_MHz": 0.202}, "S1": {"Vzz_1e21_V_per_m2": 1.38, "asymmetry": 0.35, "isotope": "33S", "quadrupole_coupling_size_MHz": 2.32, "highest_NQR_line_MHz": 1.18}, "S2": {"Vzz_1e21_V_per_m2": 1.2, "asymmetry": 0.09, "isotope": "33S", "quadrupole_coupling_size_MHz": 2.02, "highest_NQR_line_MHz": 1.01}}}, "ground_state": {"method": "r²SCAN", "program": "dft", "energy_above_hull_meV_per_atom": 5, "magnetic_order": "none"}, "notes_on_the_results": {"notes": ["By Löwdin's projections, N's p orbital along the axis of Vzz holds 1.43 electrons, and the two across it 1.42 each on average. These counts move charge from anions to cations, so they compare only between sites with like neighbours, and to about 0.03 electron. In our tests an imbalance of under 0.2 electron followed the gradient poorly.", "At Y1, Y2, Y3, C, S1 and S2, a coarser mesh of k-points may change the gradient by up to a quarter, or by 0.04 × 10²¹ V/m² where it is small."]}, "run_times": {"this_property": ["r²SCAN single point with electric field gradients, 2 runs (12 atoms): 9 s (441 k-points) and 14 s (972 k-points) on 16 vCPUs (AMD EPYC).", "r²SCAN single point (12 atoms, 441 k-points): 11 s on 16 vCPUs (AMD EPYC).", "Together these used 9.1 vCPU-minutes."]}}